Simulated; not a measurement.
{"formula": "SrV3O9", "space_group": "C222_1", "property": "surface energy and band edges", "of": {"face": "(0 1 0)", "termination": "2 O, with 2 V at 1.61 Å beneath it as cut"}, "method": {"name": "r²SCAN on a slab, with HSE06 for the band edges that are marked so", "program": "dft", "known_error": "Magnets with a gap are untested, and on ten faces of other crystals ionisation energies were on average 0.8 eV too low in r²SCAN and 0.4 eV off in HSE06, and up to 1.7 and 1.1 too low."}, "notes": ["The slab was started in the crystal's magnetic order, and no other was tried at the face.", "The band edges are the crystal's own, and leave out the face's states in the gap.", "The moments are sizes, for each element's outermost atoms, however deep those lie. Each is within a sphere whose radius is about 0.4 of its atom's shortest bond, so a change in that bond at the face changes the value by that alone.", "The cut isn't flat, but goes round some atoms.", "The cut breaks 5.3 Sr–O (2.62 Å) bonds per nm², for the two new faces together.", "The slab's atoms weren't shaken in DFT, so any distortion that orders the orbitals at the face may have been missed. In our tests with a U on six faces whose ions have a choice of orbitals, shaking lowered two surface energies, by 12 and 23%.", "The slab is bare and stoichiometric. A learned potential (PET-OMat) chose its cut and starting positions, from which r²SCAN relaxed it, with its middle held. A reconstruction may have been missed.", "The remaining notes are on the crystal's structure and ground state.", "Where the moments lie on non-metals, the gap in r²SCAN can be far narrower than a hybrid functional's.", "r²SCAN can choose the wrong magnetic order, or give one to a crystal that really has none."], "caution": "The crystal's structure or ground state is in some doubt; see the notes after the results.", "structure": {"cell": {"a": 9.508, "b": 11.729, "c": 7.911}, "sites": [["Sr", "4a", 0.1048, 0, 0], ["V", "4a", 0.7609, 0, 0], ["V", "8c", 0.0112, 0.3369, 0.4631], ["O", "4b", 0, 0.3779, 0.25], ["O", "8c", 0.0183, 0.1993, 0.4808], ["O", "8c", 0.1467, 0.384, 0.9466], ["O", "8c", 0.138, 0.0216, 0.6659], ["O", "8c", 0.158, 0.3995, 0.5458]], "relaxed_in": "r²SCAN", "starting_structure": "a calculated one from the Alexandria database", "slab": {"atoms": 78, "thickness_A": 17.6, "surface_cell": {"a": 7.91, "b": 9.51, "gamma": 90.0}}}, "values": {"surface_energy_J_per_m2": 0.18, "ionisation_energy_eV": 8.49, "electron_affinity_eV": 7.71, "ionisation_energy_hse06_eV": 8.81, "electron_affinity_hse06_eV": 7.26, "gap_at_face_eV": 0.67, "filled_surface_states_above_valence_top_eV": 0.11, "tensile_surface_stress_averaged_over_directions_N_per_m": 0.7, "outer_atoms_move_out_from_slab_middle_A": {"O": -0.05}, "moment_within_spheres_of_topmost_atoms_μB": {"O": 0.16}, "their_moment_within_spheres_in_the_crystal_μB": {"O": 0.09}}, "ground_state": {"method": "r²SCAN", "program": "dft", "energy_above_hull_meV_per_atom": 127, "magnetic_order": "ferromagnetic", "kind_of_order_is_decided_in_this_method": false}, "notes_on_the_results": {"notes": ["The remaining notes are on the crystal's structure and ground state.", "The crystal's relaxation moved far from the starting structure.", "The magnetic order is undecided, since the lowest states are too close to rank with confidence.", "The gap depends on the order: in r²SCAN and on the same k-points, another state, with opposed spins and no net moment, has a gap that is 0.11 eV wider."]}, "run_times": {"this_property": ["The learned potential PET-OMat, first guess at the structure, which DFT may not use (26 atoms): 10 s on 4 vCPUs (Intel Xeon).", "The learned potential PET-OMat, screening and relaxations of candidate slabs, 4 runs: from 2.6 min (at most 96 atoms, 1 face) to 13 min (at most 200 atoms, 5 faces) on 16 vCPUs (AMD EPYC), summing to 33 min.", "r²SCAN relaxation in a fixed cell, 2 runs (52 atoms, 9 k-points, spin-polarised, cell with vacuum, 8 steps): 6 to 9 s each on one H100 GPU.", "r²SCAN relaxation in a fixed cell (52 atoms, 20 k-points, spin-polarised, cell with vacuum, 5 steps): 4.4 min on 16 vCPUs (Intel Xeon).", "r²SCAN single point, 2 runs (52 atoms, spin-polarised, cell with vacuum): 58 s (12 k-points) and 4.4 min (40 k-points) on 16 vCPUs (AMD EPYC).", "r²SCAN single point (26 atoms, 72 k-points, spin-polarised): 61 s on 4 vCPUs (Intel Xeon 6975P-C).", "r²SCAN single point (26 atoms, 520 k-points, spin-polarised): 11 s on one H100 GPU.", "r²SCAN relaxation in a fixed cell, 4 runs (spin-polarised, cell with vacuum): from 2.0 min (78 atoms, 9 k-points, 6 steps) to 11 min (78 atoms, 25 k-points, 12 steps) on 16 vCPUs, summing to 21 min.", "r²SCAN single point, 7 runs (spin-polarised): from 56 s (26 atoms, 84 k-points) to 26 min (78 atoms, 40 k-points, cell with vacuum) on 16 vCPUs (Intel Xeon), summing to 44 min.", "r²SCAN single point (52 atoms, 6 k-points, spin-polarised, cell with vacuum): 2.1 min on 4 vCPUs (Intel Xeon Platinum 8488C).", "r²SCAN single point with band energies (78 atoms, 12 k-points, bands at 14 k-points, spin-polarised, cell with vacuum): 84 s on 16 vCPUs (AMD EPYC).", "r²SCAN single point with band energies, 2 runs (26 atoms, bands at 1 k-point, spin-polarised): 28 s (3×3×3 k-mesh) and 32 s (48 k-points) on 4 vCPUs (AMD EPYC).", "HSE06 single point with band energies (26 atoms, 3×3×3 k-mesh, bands at 4 k-points, spin-polarised): 3.1 min on 16 vCPUs (Intel Xeon).", "HSE06 single point (52 atoms, 6 k-points, spin-polarised, cell with vacuum): 4.5 min on 16 vCPUs (Intel Xeon).", "Together these used 31 vCPU-hours and 27 s of an H100.", "These runs were for 3 cuts of its faces together."]}}